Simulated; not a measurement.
{"formula": "Pd5ZnSi", "space_group": "P4/mmm", "property": "optical response and colour of a metal", "method": {"name": "r²SCAN", "program": "dft", "known_error": "In our tests on 21 metals, its reflectance near 633 nm missed the measured one by 4 percentage points in the median, but by 19 to 28 in copper, TiN and AuAl₂, and in an earlier test by 38 in VN."}, "notes": ["The spectrum is that of independent particles, without local fields or spin–orbit coupling. The free electrons' damping isn't calculated, but taken as 0.1 eV. The transitions between bands are smeared by 0.1 eV, and their lifetimes, which would smooth peaks and dips, are left out.", "A reflectance is a flat surface's at normal incidence, and the colour is that of its mirror reflection in daylight. They and ε are means over polarisations. The film is free-standing and has that mean ε, and the sunlight is AM1.5G. The sphere is far smaller than the wavelength, and a value for a range is a mean over photon energy. The dip is the lowest clear local minimum from 390 to 750 nm, and its place is only rough.", "The lowest plasmon is taken as the first energy at which ε₁ rises through zero with an ε₂ under 2, or under 5 if that zero is sharp."], "values": {"unscreened_plasma_energy_of_free_electrons_eV": 5.61, "least_unscreened_plasma_energy_over_polarisations_eV": 5.42, "polarisation_of_plasmon_and_onset": "none, as they are those of the mean ε", "lowest_plasmon_eV": null, "interband_onset_eV": null, "reflectance_percent": {"450 nm": 59, "550 nm": 56, "633 nm": 58, "650 nm": 59}, "permittivity_at_633_nm": {"ε1": -4.4, "ε2": 21}, "dip_in_reflectance": {"wavelength_nm": 520, "reflectance_percent": 55}, "interband_ε2": {"0.5 eV": 34, "0.75 eV": 24, "1 eV": 21, "1.25 eV": 19, "1.5 eV": 20, "2 eV": 20, "3 eV": 11, "5 eV": 4.8}, "plasmonic_quality_−ε1/ε2_at_633_nm": 0.21, "colour_CIELAB": {"L*": 80, "a*": 2, "b*": -2, "C*": 3}, "sunlight_absorbed_by_an_opaque_piece_percent": 38, "daylight_through_a_10_nm_film_percent": 23, "width_of_hyperbolic_range_eV": 0.0, "absorption_of_a_small_sphere_in_water_um2_per_um3": {"400 to 700 nm": 16, "700 to 1350 nm": 6.0}, "mean_interband_ε2_from_800_to_2500_nm": 22}, "structure": {"cell": {"a": 3.945, "c": 6.691}, "sites": [["Pd", "1a", 0, 0, 0], ["Pd", "4i", 0, 0.5, 0.2885], ["Zn", "1c", 0.5, 0.5, 0], ["Si", "1b", 0, 0, 0.5]], "relaxed_in": "r²SCAN", "starting_structure": "a calculated one from the Alexandria database"}, "ground_state": {"method": "r²SCAN", "program": "dft", "energy_above_hull_meV_per_atom": 45, "magnetic_order": "none"}, "notes_on_the_results": {"notes": ["The free electrons' plasma energy is 5.61 eV (5.4 across c and 6.0 along c). The mean ε₁ first rises through zero at 1.45 eV, but with an ε₂ of 20 that is too damped to count as a plasmon. The mean ε has no plasmon up to 24 eV.", "Up to 8 eV, the mean ε₂ of the transitions between bands has a local peak of 25 at 1.7 eV. It is already over 1 at 0.3 eV, the lowest energy that is looked at, so no onset is given.", "At 633 nm, depending on the polarisation, it reflects 62% across c and 52% along c, a contrast of 10 points.", "The absorption of a small sphere of it in water has no strong, clear peak between 0.5 and 5 eV, but rises to 96 μm² per μm³ by 5 eV. The sphere's plasmon needs ε₁ near −3.5 and a small ε₂.", "From 1.27 eV to 1.69 eV, ε₁ is negative for one polarisation and positive for another, and that is the widest of several such stretches. But to count as hyperbolic it has to be larger in size than ε₂ in both, and no such range is 0.05 eV wide. Within that stretch it comes nearest at 1.52 eV, where ε is 5.7 + 26i across c and −6.7 + 13i along c."]}, "run_times": {"this_property": ["r²SCAN single point with independent-particle optics (7 atoms, 576 k-points, 112 bands, k·p interpolation between the k-points): 81 s on 4 vCPUs (AMD EPYC)."]}}